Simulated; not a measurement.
{"material": "amorphous Ge₄₄Sb₂₀Se₃₆", "nominal_atomic_percent": {"Ge": 44.0, "Sb": 20.0, "Se": 36.0}, "how_its_cells_were_made": "A learned potential (a NEP) cooled 6 melts of about 100 atoms (starting temperature 1200 K) at 0.7 K/ps, under 0.3 GPa, and another, PET-MAD, annealed them. VASP, in r²SCAN+rVV10 without spin, then relaxed each glass's atoms and volume at 0 K. The melts were cooled under a load, which was chosen to bring six trial glasses near their measured densities. So fast a quench leaves more disorder than a real glass has, and the composition may really crystallise or unmix.", "cell": "Number 5 of 6. One cell's values scatter about the glass's.", "atoms_in_the_cell": {"Ge": 44, "Sb": 20, "Se": 36}, "structure": {"method": "A learned potential's quench, last relaxed in r²SCAN+rVV10 by our DFT code.", "cubic_cell_side_angstrom": 13.988, "positions_angstrom": {"Ge": [[8.68, 5.26, 1.78], [12.99, 10.41, 2.39], [12.71, 12.41, 6.31], [8.91, 1.61, 8.75], [13.29, 0.73, 5.38], [11.27, 0.37, 11.46], [8.99, 5.41, 10.36], [4.59, 6.03, 11.81], [1.12, 4.36, 4.1], [3.63, 6.82, 3.13], [9.26, 1.97, 2.85], [13.09, 7.93, 5.03], [2.49, 1.18, 3.43], [1.82, 5.61, 0.53], [13.28, 4.82, 11.1], [6.09, 2.03, 2.01], [4.7, 11.63, 11.66], [11.21, 2.52, 8.51], [2.45, 9.35, 9.96], [8.36, 7.28, 6.53], [2.05, 13.9, 13.86], [13.69, 12.77, 2.27], [12.28, 9.15, 13.13], [2.3, 2.02, 1.15], [11.37, 2.1, 6.08], [2.44, 3.31, 9.47], [5.36, 1.17, 7.22], [13.63, 10.49, 7.75], [2.88, 1.7, 7.37], [5.88, 8.19, 11.95], [4.47, 2.86, 0.37], [13.11, 10.71, 10.17], [5.52, 12.44, 2.45], [9.07, 1.51, 11.23], [2.47, 6.88, 10.84], [6.1, 9.24, 4.35], [1.35, 2.19, 5.39], [9.54, 3.79, 12.07], [1.97, 12.81, 3.32], [6.98, 4.86, 9.0], [4.21, 5.26, 0.09], [5.1, 1.7, 12.28], [9.48, 5.06, 6.65], [7.23, 0.42, 12.61]], "Sb": [[8.67, 11.82, 5.72], [5.52, 13.21, 5.28], [7.51, 3.15, 7.03], [10.58, 9.23, 2.16], [13.17, 1.05, 9.67], [7.56, 13.9, 1.25], [11.54, 4.54, 5.0], [8.29, 12.99, 8.47], [6.06, 7.15, 7.99], [9.29, 7.85, 11.34], [7.18, 9.09, 9.78], [9.57, 9.54, 7.45], [11.13, 5.21, 8.76], [3.22, 0.0, 11.45], [4.99, 3.75, 10.46], [0.85, 2.58, 11.55], [0.26, 3.69, 1.47], [13.56, 12.81, 13.6], [2.96, 11.86, 5.72], [10.73, 11.76, 10.77]], "Se": [[6.55, 10.26, 2.27], [11.67, 4.34, 12.95], [11.03, 7.44, 4.0], [7.07, 12.06, 12.01], [3.89, 8.49, 4.78], [8.04, 3.73, 13.92], [12.1, 8.63, 7.25], [3.13, 12.1, 1.28], [1.68, 7.46, 2.0], [0.4, 9.7, 4.19], [0.25, 9.85, 0.32], [7.33, 3.67, 3.29], [1.88, 5.61, 8.88], [12.66, 0.77, 3.05], [7.65, 7.44, 4.24], [5.41, 6.71, 1.54], [0.73, 6.54, 12.55], [11.96, 0.9, 13.67], [4.39, 10.68, 9.42], [12.69, 8.45, 10.88], [4.19, 9.59, 12.95], [9.39, 1.08, 5.16], [5.79, 13.7, 9.1], [1.27, 11.07, 11.14], [11.23, 11.61, 4.67], [11.4, 7.41, 0.47], [0.63, 6.21, 5.66], [10.84, 3.93, 2.59], [10.67, 10.88, 13.33], [1.58, 9.07, 7.71], [11.27, 13.05, 8.11], [3.54, 4.65, 4.06], [6.27, 10.43, 6.4], [4.81, 1.57, 4.05], [7.71, 7.85, 13.4], [1.92, 13.41, 7.54]]}}, "density": {"method": "The volume that VASP's r²SCAN+rVV10 gave after the learned potential's quench.", "known_error": "It was about 4% under the measured density in 32 chalcogenide glasses and films.", "g_per_cm3": 5.14}, "thermal_conductivity": {"method": "Calculated by the harmonic theory of Allen and Feldman, in r²SCAN+rVV10 without spin, by our plane-wave PAW DFT code. That relaxed the cell's atoms again at its volume, to 0.003 eV/Å, and found its force constants by perturbation theory, at 300 eV and Γ. They were interpolated to 4×4×4 wavevectors. The long-ranged forces of the Born charges are left out in this cell, where the filled and empty levels at that k-point, which may be a defect's, lie within 0.5 eV, and the levels there are smeared by 0.05 eV. A mode's diffusivity sums its couplings to the others by the heat flux, and we gave that sum's delta function a Gaussian's standard deviation of 0.42 meV, which is four spacings of the lower half of the modes. The modes have Bose–Einstein statistics, and the structure is frozen at every temperature. Anharmonicity, the long free paths of sound waves, any electrons' heat and a film's interfaces are left out.", "known_error": "It usually reads low, and it failed its check on changes. For about 35 chalcogenide glasses and films at room temperature, it gave a median of about 0.75 of the measured value, and 0.6 to 1.15 for eight in ten. Most bulk selenides read about 0.7, as did Ge₂Sb₂Te₅, the best-measured film, while one laboratory's films and two Te-rich glasses mostly read high. It followed the changes among bulk Ge–Ga–Se glasses, but among like tellurides it did worse than assuming none. Other temperatures are unchecked, and many such glasses soften or crystallise below 600 K.", "at_300_k_w_per_m_k": 0.184, "along_x_y_and_z_at_300_k_w_per_m_k": [0.176, 0.191, 0.184], "by_temperature_w_per_m_k": {"100 K": 0.165, "150 K": 0.176, "200 K": 0.18, "250 K": 0.182, "300 K": 0.184, "400 K": 0.185, "500 K": 0.186, "600 K": 0.186}}, "run_times": ["r²SCAN+rVV10 relaxation, perturbation theory and Allen–Feldman sums in our DFT code (100 atoms): 1,127 s on 16 vCPUs (AMD EPYC)."]}